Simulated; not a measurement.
{"formula": "RbTl2UI8", "space_group": "P-1", "property": "magnetic ordering temperature, exchange couplings and magnons", "method": {"name": "r²SCAN+U (U = 1 eV on uranium) fit to collinear orders' energies, with a classical Monte Carlo", "program": "The DFT code and UppASD 6.0.2", "known_error": "Our tests had too few crystals with such spins to give its error."}, "notes": ["The couplings are from the energies of collinear orders, with the relaxed crystal held. 12 runs were made, in cells of up to 24 atoms. The k-meshes have 18 to 24 points.", "The Curie–Weiss temperature is much rougher than an ordering temperature, and can have the wrong sign where couplings compete.", "With the same couplings, quantum spins S would have mean-field and Curie–Weiss temperatures (S + 1)/S times as large as these classical ones.", "With a U the couplings and magnons may still be too strong. Classical spins order too low, which can hide that in the temperature.", "The remaining notes are on the crystal's structure and ground state.", "The ground state's moments on uranium are the spins alone, without the orbital moments that spin–orbit coupling brings. The real moments on uranium, and their order, may be quite different, or they may vanish.", "In our tests on UO₂, CeO₂ and CeF₃, the gap in r²SCAN+U was about 1 to 3 eV too narrow (against the measured gaps in Chen and Kaltsoyannis, J. Phys. Chem. C 126, 11426, 2022; Lukens et al., Chemical Science, 2023; and Itoh et al., Journal of Luminescence, 2009).", "r²SCAN+U can choose the wrong magnetic order, or give one to a crystal that really has none."], "caution": "Some of these results are doubtful; see the notes after them.", "values": {"neel_temperature_K": null}, "structure": {"cell": {"a": 7.706, "b": 7.84, "c": 9.996, "alpha": 94.7, "beta": 106.86, "gamma": 92.63}, "sites": [["Rb", "1a", 0, 0, 0], ["Tl", "2i", 0.4021, 0.4884, 0.7485], ["U", "1b", 0, 0, 0.5], ["I", "2i", 0.1178, 0.6806, 0.3968], ["I", "2i", 0.2376, 0.1906, 0.3691], ["I", "2i", 0.3081, 0.0232, 0.7613], ["I", "2i", 0.2491, 0.6073, 0.0041]], "relaxed_in": "r²SCAN+U (U = 1 eV on uranium)", "starting_structure": "a calculated one from the Alexandria database"}, "ground_state": {"method": "r²SCAN+U", "program": "dft", "energy_above_hull_meV_per_atom": 83, "magnetic_order": "antiferromagnetic"}, "notes_on_the_results": {"notes": ["Because of the f moments of U, none of the figures below is given as a value.", "They are fitted to E = −Σ J e·e over pairs of unit vectors, so a positive J favours parallel spins. There are 3 couplings, out to 10.0 Å, which take in those of longer bonds. Of the couplings, 1 is too small to tell from none, and taken as none. The fit misses the energies by 0.06 meV per spin, where those energies span 3.9 meV per spin. So large a misfit could hide weak couplings that matter, so the results are rough. The spins are U 1.0 μB, as their shares of the net moment when all are parallel. Spin–orbit coupling is left out, and the functional describes the f moments of U badly, so what follows may be far from the truth.", "The chief couplings in meV, each with the first atom's number of such neighbours and how their spins lie: U–U −0.17 (2 at 7.71 Å, opposed), −1.76 (2 at 7.84 Å, opposed).", "All of one atom's couplings add up to: U +3.86 meV. In such a sum each counts as positive where it favours this order. In the model, parallel spins lie 3.9 meV per spin above this order, with the structure held.", "In the model this order is stable against every small turn, so no spiral, canting or other order lies lower.", "In a classical Monte Carlo (UppASD) it orders at 3.8 K, against 15 K in mean field. In one direction its order has next to no stiffness, since its layers or chains are hardly coupled or since couplings cancel, and a lone layer or chain of such spins never quite orders. So the Monte Carlo's figure is only an estimate: the temperature at which the order spreads across the finite sample that was simulated, or across one of its layers. Whether and where the real crystal orders would depend on its anisotropy and on quantum fluctuations, which are left out. The Curie–Weiss temperature is −15 K for these classical spins.", "Magnons, by UppASD's linear spin-wave theory without anisotropy: their band is 7.7 meV wide, and long waves travel at 8.7 km/s in the fastest direction. The long waves' speed in the slowest direction couldn't be settled.", "The remaining notes are on the crystal's structure and ground state.", "The crystal's relaxation moved far from the starting structure.", "The ground state's band edges weren't searched for again with spin–orbit coupling, so its gap with that may be too wide."]}, "run_times": {"this_property": ["r²SCAN+U single point, 12 runs (24 atoms, spin-polarised): from 1.8 min (18 k-points) to 3.4 min (24 k-points) on 16 vCPUs (Intel Xeon), summing to 32 min.", "UppASD, classical Heisenberg Monte Carlo temperature scan with the model's ground state and spin waves (2 spins and 4 couplings per cell, supercells of some thousands of spins): 29 s on 16 vCPUs (AMD EPYC).", "Together these used 8.7 vCPU-hours."]}}